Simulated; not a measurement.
{"formula": "Ba3CaTi2O8", "space_group": "P-3m1", "property": "Bader charges", "method": {"name": "r²SCAN, with Bader's analysis of the density", "program": "our DFT code", "known_error": "In our tests on over 100 crystals, our DFT code's and VASP's mean charges of an element differed by 0.01 e in the median, and by about 0.3 e at most, in perchlorates, where our DFT code's match a calculation with all the electrons."}, "notes": ["Sites are numbered by element in the order of the structure's list, and are given only where an element's atoms differ by 0.05 e or more.", "A Bader charge is not an oxidation state: in a salt it's usually smaller, and in an alloy it also counts how the atoms share the space.", "Our own script averages the atoms' charges, and gives any maximum of the density on a bond between two like atoms of a non-metal or metalloid to those atoms.", "The remaining notes are on the crystal's structure and ground state.", "In a wide-gap oxide of Ti, V, Nb, Ta, Mo or W, the gap in r²SCAN is typically 0 to 15% below the measured edge of absorption, by our tests."], "structure": {"cell": {"a": 5.973, "c": 7.56}, "sites": [["Ba", "1a", 0, 0, 0], ["Ba", "2d", "1/3", "2/3", 0.3462], ["Ca", "1b", 0, 0, 0.5], ["Ti", "2d", "1/3", "2/3", 0.79], ["O", "2d", "1/3", "2/3", 0.0252], ["O", "6i", 0.1717, 0.8283, 0.6937]], "relaxed_in": "r²SCAN", "starting_structure": "a calculated one from the Alexandria database"}, "values": {"mean_charges_e": {"Ba": 1.59, "Ca": 1.57, "Ti": 2.17, "O": -1.33}, "charges_of_unlike_sites_e": {"Ba1": 1.64, "Ba2": 1.56, "O1": -1.29, "O2": -1.35}, "mean_basin_volumes_Å3": {"Ba": 24.7, "Ca": 11.0, "Ti": 8.1, "O": 16.5}}, "ground_state": {"method": "r²SCAN", "program": "our DFT code", "energy_above_hull_meV_per_atom": 9, "magnetic_order": "none"}, "run_times": {"this_property": ["Our DFT code, r²SCAN single point with Bader charges (14 atoms, 240 k-points): 20 s on 4 vCPUs (AMD EPYC)."]}}